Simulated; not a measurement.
{"formula": "Na2CdTeS", "space_group": "P3m1", "property": "phonon spectrum", "method": {"name": "harmonic phonons by finite displacements in r²SCAN+rVV10", "program": "The DFT code for the forces and phonopy 4.13 for the interpolation, with our own scripts for the force constants and sums", "known_error": "In our tests of r²SCAN on insulators without moments, the highest optical frequency at Γ, without any longitudinal shift, was typically 1.3% from the measured one (91 crystals) and the entropy at 298 K 1.2% (62), with nine in ten within about 6 and 4%, but one soft polar mode was 30% too low."}, "notes": ["The force constants are from frozen waves at 4 distinct wavevectors, on a superlattice that is at least 9 Å across.", "The LO–TO splitting is from Born charges and ε∞ found by perturbation theory with r²SCAN.", "The optical frequencies at Γ are without the shift of the longitudinal modes.", "On a superlattice under 10 Å across the displacements may be off by 5% or more, since it has few of the long waves on which they rest.", "The sums over the modes are given whether or not the crystal survives to each temperature, and leave out anharmonicity and thermal expansion.", "An instability between the calculated wavevectors could be missed, as could a weak one to a uniform strain.", "The Debye temperature is that of a Debye spectrum with the same mean frequency, and can lie far from the usual one, which rests on the sound waves.", "The dispersion's lines are in the reciprocal axes of the conventional cell, and run from Γ up to the wave that doubles the primitive cell. A point with * is interpolated, which is least sure for the lowest branches, and can make a real mode imaginary. At ζ = 0 the longitudinal modes have their shift for that direction. On a superlattice under 10 Å across, a low mode with * can be off by half or more, as one was in our test of HfVGe.", "The values leave out spin–orbit coupling.", "The remaining notes are on the crystal's structure and ground state.", "The gap in r²SCAN+rVV10 is typically 20 to 30% too narrow, by our tests.", "With spin–orbit coupling a gap in r²SCAN+rVV10 is usually too narrow, so it needn't be nearer the real one than the gap without."], "values": {"has_imaginary_modes": false, "highest_frequency_cm-1": 291, "optical_frequencies_at_gamma_cm-1": [79, 79, 117, 117, 117, 135, 139, 139, 167, 251, 260, 260], "highest_longitudinal_frequency_at_gamma_cm-1": 291, "frequencies_at_zone_boundary_cm-1": {"A": [35, 35, 51, 68, 68, 115, 117, 117, 142, 142, 150, 173, 259, 259, 291], "M": [37, 61, 69, 103, 113, 114, 118, 124, 128, 140, 163, 207, 235, 261, 262], "L": [44, 48, 71, 98, 106, 118, 122, 123, 126, 139, 171, 208, 231, 261, 263]}, "dispersion_cm-1": {"(ζ, 0, 0)": {"ζ = 0": [0, 0, 0, 79, 80, 117, 117, 126, 135, 139, 167, 167, 251, 260, 278], "ζ = 1/8*": [18, 22, 38, 83, 89, 116, 117, 123, 137, 137, 166, 168, 249, 260, 277], "ζ = 1/4*": [30, 42, 62, 92, 100, 115, 118, 123, 134, 142, 164, 172, 246, 260, 273], "ζ = 3/8*": [36, 56, 69, 102, 105, 114, 119, 124, 128, 144, 163, 192, 241, 261, 266], "ζ = 1/2": [37, 61, 69, 103, 113, 114, 118, 124, 128, 140, 163, 207, 235, 261, 262]}, "(ζ, ζ, 0)": {"ζ = 0": [0, 0, 0, 79, 80, 117, 117, 126, 135, 139, 167, 167, 251, 260, 278], "ζ = 1/6*": [40, 47, 62, 96, 102, 114, 118, 126, 136, 143, 162, 174, 244, 262, 270], "ζ = 1/4*": [54, 58, 64, 97, 105, 117, 122, 131, 136, 148, 161, 193, 233, 262, 265], "ζ = 1/3*": [60, 62, 62, 98, 102, 122, 126, 127, 133, 157, 161, 209, 215, 260, 267], "ζ = 1/2": [37, 61, 69, 103, 113, 114, 118, 124, 128, 140, 163, 207, 235, 261, 262]}, "(0, 0, ζ)": {"ζ = 0": [0, 0, 0, 79, 79, 117, 117, 124, 139, 139, 157, 169, 260, 260, 291], "ζ = 1/8*": [12, 12, 18, 78, 78, 117, 117, 123, 139, 139, 155, 170, 259, 259, 291], "ζ = 1/4*": [23, 23, 34, 74, 74, 117, 117, 121, 140, 140, 153, 171, 259, 259, 291], "ζ = 3/8*": [31, 31, 46, 70, 70, 117, 117, 117, 141, 141, 151, 173, 259, 259, 291], "ζ = 1/2": [35, 35, 51, 68, 68, 115, 117, 117, 142, 142, 150, 173, 259, 259, 291]}}, "density_of_states": {"bin_width_cm-1": 20, "percent_of_modes": [0, 4, 10, 6, 8, 15, 19, 6, 8, 2, 2, 3, 4, 13, 0]}, "mean_frequency_cm-1": 140, "mean_frequency_by_element_cm-1": {"Na": 156, "Cd": 95, "Te": 94, "S": 202}, "debye_temperature_of_the_mean_frequency_K": 269, "widest_gap_cm-1": 6, "branch_groups": [{"branches": 12, "range_cm-1": [0, 209], "kinetic_energy_percent": {"Na": 41, "Te": 25, "Cd": 24, "S": 11}}, {"branches": 3, "range_cm-1": [215, 291], "kinetic_energy_percent": {"S": 57, "Na": 38}}], "zero_point_energy_meV_per_atom": 26.1, "vibrational_free_energy_meV_per_atom": {"50 K": 25, "100 K": 20, "200 K": -4, "298 K": -39, "600 K": -190, "1000 K": -450}, "vibrational_entropy_J_per_K_mol_atoms": {"50 K": 5.7, "100 K": 15.3, "200 K": 29.5, "298 K": 38.8, "600 K": 55.8, "1000 K": 68.5}, "isochoric_heat_capacity_J_per_K_mol_atoms": {"50 K": 9.7, "100 K": 17.7, "200 K": 22.6, "298 K": 23.8, "600 K": 24.7, "1000 K": 24.8}, "isochoric_specific_heat_at_298_K_J_per_g_K": 0.374, "mean_on_site_force_constant_N_per_m": {"Na": 38, "Cd": 78, "Te": 78, "S": 86}, "rms_displacement_along_one_axis_at_298_K_Å": {"Na": 0.155, "Cd": 0.132, "Te": 0.121, "S": 0.123}, "rms_displacement_along_one_axis_at_0_K_Å": {"Na": 0.075, "Cd": 0.046, "Te": 0.042, "S": 0.058}, "rms_displacement_by_axis_at_298_K_Å": {"Na": {"c": 0.163, "perpendicular to c": 0.151}, "Cd": {"c": 0.133, "perpendicular to c": 0.132}, "Te": {"c": 0.123, "perpendicular to c": 0.121}, "S": {"c": 0.126, "perpendicular to c": 0.122}}}, "structure": {"cell": {"a": 4.574, "c": 7.116}, "sites": [["Na", "1a", 0, 0, 0], ["Na", "1b", "1/3", "2/3", 0.2699], ["Cd", "1c", "2/3", "1/3", 0.716], ["Te", "1a", 0, 0, 0.5539], ["S", "1c", "2/3", "1/3", 0.072]], "relaxed_in": "r²SCAN+rVV10", "starting_structure": "a calculated one, made by putting other elements into a structure from the Materials Project or the Crystallography Open Database and relaxing it with the learned potential PET-OMat"}, "ground_state": {"method": "r²SCAN+rVV10", "program": "dft", "energy_above_hull_meV_per_atom": 1, "magnetic_order": "none"}, "notes_on_the_results": {"notes": ["The zone's boundary is listed only where a wave doubles the cell. The softest mode there has 49% of its kinetic energy on Te and 45% on Cd, and moves the atoms mostly perpendicular to c."]}, "run_times": {"this_property": ["r²SCAN+rVV10 single point, 11 runs (5 atoms, 288 k-points): 14 to 59 s each on 4 vCPUs (Intel Xeon), summing to 7.1 min.", "r²SCAN+rVV10 single point, 25 runs (10 atoms, 144 k-points): 11 to 32 s each on 16 vCPUs (Intel Xeon), summing to 7.8 min.", "r²SCAN DFPT permittivity and Born charges with their ground state (5 atoms, 144 k-points, 384-point k-mesh for the density and further k-points of its own for the field's response): 58 s on 4 vCPUs (Intel Xeon).", "phonopy, phonon spectrum and thermal properties from given force constants (5 atoms): 2 s on 4 vCPUs (AMD EPYC).", "phonopy, phonon density of states from given force constants (5 atoms): 1 s on 4 vCPUs (AMD EPYC).", "phonopy, phonon dispersion from given force constants (5 atoms): 1 s on 4 vCPUs (AMD EPYC).", "Together these used 2.6 vCPU-hours."]}}